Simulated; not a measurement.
{"formula": "LaMnO4", "space_group": "P2_1/c", "property": "magnetic ground state among collinear orders", "method": {"name": "r²SCAN+U (U = 1.7 eV on Mn)", "program": "dft", "known_error": "On oxides and halides with a U in our tests, it told rightly whether a magnet has a net moment or is an antiferromagnet in 158 of 184, missed measured ordered moments by 0.3 μB on average, and gave an order to 10 of 11 that really have none. Its competing phases and elements may have used one too. Put on one zero, their energies agreed within 0.13 meV per atom in nine of ten, but about one magnetic run in fifty ended in another state."}, "notes": ["The moments are spins alone, and a site's is that within a sphere whose radius is about 0.4 of its atom's shortest bond.", "A label such as O3 counts that element's sites, in the structure's order.", "In our tests on oxides, the gap in r²SCAN with a U missed measured ones by 0.5 eV on average, and was about as often too wide as too narrow."], "caution": "Some of these results are doubtful; see the notes after them.", "structure": {"cell": {"a": 6.666, "b": 7.257, "c": 8.381, "beta": 125.89}, "sites": [["La", "4e", 0.1794, 0.1558, 0.2807], ["Mn", "4e", 0.311, 0.6645, 0.1988], ["O", "4e", 0.1043, 0.6598, 0.6102], ["O", "4e", 0.1821, 0.0015, 0.7525], ["O", "4e", 0.3423, 0.6105, 0.0185], ["O", "4e", 0.394, 0.218, 0.1209]], "relaxed_in": "r²SCAN+U (U = 1.7 eV on Mn)", "starting_structure": "a guess, made by putting other elements into another crystal's structure, and relaxing or resizing it with learned potentials"}, "values": {"magnetic_order": "ferromagnetic", "kind_of_order_is_decided_in_this_method": false, "net_moment_μB_per_formula_unit": 2.0, "magnetisation_T": 0.28, "site_moments_μB": {"Mn": 1.55, "O3": 0.04}, "list_of_orders": [{"order": "parallel spins", "energy_meV_per_magnetic_atom": 0}, {"order": "spins opposed in all of the Mn–Mn pairs at 4.21 Å, all at 4.37 Å and all at 5.98 Å", "energy_meV_per_magnetic_atom": 0.3}, {"order": "spins opposed in 2/3 of the Mn–Mn pairs at 4.21 Å, half at 4.37 Å and none at 5.98 Å", "energy_meV_per_magnetic_atom": 0.9}, {"order": "spins opposed in 2/3 of the Mn–Mn pairs at 4.21 Å, half at 4.37 Å and all at 5.98 Å", "energy_meV_per_magnetic_atom": 1.1}]}, "ground_state": {"method": "r²SCAN+U", "program": "dft", "energy_above_hull_meV_per_atom": 61}, "notes_on_the_results": {"notes": ["By their coarse meshes of k-points, the list's energies can be several meV off.", "The magnetic order is undecided, since the lowest states are too close to rank with confidence. One of them has opposed spins and no net moment, and the values are for another.", "This is the lowest state found from 15 collinear starts. The list's distances and energies, per Mn, are from rougher runs with fewer k-points, on the structure relaxed from parallel spins. With the full k-points, and relaxed only where that promised a gain, the best other state lies 0.3 meV per Mn higher. The gap depends on the order: in r²SCAN+U and on the same k-points, another state, with opposed spins and no net moment, has a gap that is 0.28 eV wider. In the rougher runs, an opposed order at +1.8 meV per Mn has a gap in r²SCAN+U that is 0.40 eV wider than parallel spins'. The list leaves out further states, from +1.1 up.", "The electrons with a U may settle in several states, and this is the lowest that a search found in this cell."]}}